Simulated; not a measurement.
{"formula": "CsLi6IrO6", "space_group": "R-3m", "property": "refractive index and optical absorption", "method": {"name": "r²SCAN by independent particles, moved to HSE06's gap, without excitons, local fields, phonons or spin–orbit coupling", "program": "dft", "known_error": "We have no test on magnets, and in our tests on 54 other crystals with direct gaps over 1.2 eV, it missed the refractive index measured below the gap by 3% on average."}, "notes": ["Spin–orbit coupling, which is left out, may change the gap and this spectrum.", "The onsets share the error of HSE06's gap. In our one test on a magnet of a 4d or 5d metal HSE06's gap was about 2 eV wider than the measured one, and in 44 magnetic insulators of 3d metals it missed by 0.7 eV on average.", "The remaining notes are on the crystal's structure and ground state.", "The magnetic orders were compared without spin–orbit coupling, which is strong on Ir, and can change which is lowest.", "r²SCAN can choose the wrong magnetic order, or give one to a crystal that really has none."], "caution": "Some of these results are doubtful; see the notes after them.", "structure": {"cell": {"a": 8.298, "c": 7.275}, "sites": [["Cs", "3a", 0, 0, 0], ["Li", "18g", 0.3377, 0, 0.5], ["Ir", "3b", 0, 0, 0.5], ["O", "18h", 0.1172, 0.8828, 0.6513]], "relaxed_in": "r²SCAN", "starting_structure": "a calculated one, made by putting other elements into a structure from the Materials Project or the Crystallography Open Database and relaxing it with the learned potential PET-OMat"}, "values": {"refractive_index_at_long_wavelengths": 2.14, "electronic_permittivity": 4.59, "refractive_index_at_589_nm": 1.94, "refractive_index_at_589_nm_by_polarisation": {"across c": 1.95, "along c": 1.98}, "birefringence_at_long_wavelengths": 0.21, "birefringence_at_589_nm": 0.79, "abbe_number": null, "onset_of_direct_absorption_at_1_per_μm_eV": 1.67, "onset_above_band_gap_eV": 0.0, "onset_of_direct_absorption_at_10_per_μm_eV": 1.69, "direct_absorption_at_589_nm_per_μm": 4.2, "efficiency_of_an_ideal_solar_cell_0.5_μm_thick_by_direct_absorption_percent": 24.8}, "ground_state": {"method": "r²SCAN", "program": "dft", "energy_above_hull_meV_per_atom": 30, "magnetic_order": "antiferromagnetic", "kind_of_order_is_decided_in_this_method": false}, "notes_on_the_results": {"notes": ["Every transition is moved up by 1.27 eV, which makes the least direct gap 1.67 eV, as in HSE06. That is also its band gap, to within 0.02 eV.", "The transition across r²SCAN's least direct gap is weak: its Kane energy 2|p|²/m is 0.01 eV, as a mean over polarisations (0.02 across c and 0.01 along c). No transition at that point up to 3.0 eV higher has a mean Kane energy of 1 eV. But absorption is strong just above that gap, so the transition across the least direct gap doesn't describe the edge.", "Some polarisation reaches 1 per μm at 1.67 eV, and at 2.00 eV all of them do, a spread of 0.34 eV.", "Up to 9 eV, the mean ε₂, smoothed by 0.1 eV, has 6 peaks, of which the lowest in energy and the most prominent are 3.2 at 1.8 eV, 3.8 at 4.1 eV, 4.5 at 7.2 eV and 4.4 at 8.8 eV.", "Light of 589 nm lies above the direct gap, so the index there is the real part of a complex one, which we haven't tested and which can change fast with the wavelength. The mean index rises by 0.2630 from 656 to 486 nm, for an Abbe number of 3.6, which doesn't count, since the crystal absorbs at or near those wavelengths.", "The mean indices, the absorption, its onsets and the efficiency are from n and k averaged over the three principal polarisations, whose permittivities are the eigenvalues of the complex tensor. The electronic permittivity is the mean of those eigenvalues in the static limit, and so needn't be the mean index squared. At 589 nm the three polarisations have indices of 1.61, 1.81 and 2.39, and coefficients 4πk/λ of 1.5, 0.43 and 11 per μm. The calculated state has less symmetry than the space group, so the principal polarisations aren't those that the space group singles out, and this spectrum is that of one domain. A figure across c is from ε averaged over that plane. The onsets that are given for single polarisations are for linear ones, which needn't be these. Where the polarisations differ much, a real film or powder can be far from their mean, depending on its grains' size and orientation.", "Sunlight (AM1.5G) offers 23.6 mA/cm² above the band gap of 1.66 eV, of which a film 500 nm thick on a mirror, with no reflection at its front, absorbs 19.8. With only the radiative loss of a perfect absorber with that gap, a film's efficiency would be 24.8%. That is as uncertain as the absorption near the edge.", "The shift exceeds the gap that it corrects, so the strength of the absorption near the edge is uncertain. Where that absorption is strong, the index is uncertain too, even at long wavelengths. In a magnet one shift for all transitions is crude, and those within an ion's own shell, which colour many such crystals, are missing. Its magnetic order, with its orbitals, has less symmetry than the given structure, and so adds to any difference between polarisations. Domains, or warmth, would average that part out. If p, d or f levels of Ir form a band edge, spin–orbit coupling mixes them, which can brighten a weak or forbidden transition, though not one that parity forbids, and can shrink the spread between polarisations.", "The order of its spins splits polarisations that the given structure makes alike, so the spread of the onsets is unsure, and the birefringence may owe something to that order.", "HSE06 can hold up moments and open a false gap in a compound of a 4d or 5d metal that is really a metal, as many ruthenates and molybdates are.", "The remaining notes are on the crystal's structure and ground state.", "The magnetic order is undecided, since the lowest states are too close to rank with confidence.", "A distortion to a lower symmetry strains the crystal by up to 1.2% and shifts atoms by up to 0.03 Å, which is averaged out in the structure that is given.", "Without a U, the gap in r²SCAN of a compound with moments on an open d shell can be several times too narrow.", "By the formula's charges, its Ir has four 5d electrons, and in an octahedron spin–orbit coupling usually leaves such an ion with no moment (J = 0). So the real crystal may well have no moments on Ir, and no order of them. In our tests K₂OsBr₆ and Ba₂YIrO₆ kept their moments even with the coupling, though both are really non-magnetic (Warzanowski et al., doi:10.1103/PhysRevB.108.125120, 2023; and Hammerath et al., arXiv:1707.06027, 2017)."]}, "run_times": {"this_property": ["HSE06 single point with band energies (28 atoms, 32 k-points, bands at 8 k-points, spin-polarised): 60 s on 16 vCPUs (AMD EPYC).", "r²SCAN single point with independent-particle optics (28 atoms, 168 k-points, 160 bands, k·p interpolation between the k-points, spin-polarised): 93 s on 16 vCPUs (AMD EPYC).", "r²SCAN single point with independent-particle optics (28 atoms, 168 k-points, 1 k-point for the optics, 42 empty bands, spin-polarised): 31 s on 16 vCPUs (AMD EPYC).", "Together these used 49 vCPU-minutes."]}}